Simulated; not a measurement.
{"formula": "Sm3TaO7", "space_group": "C222_1", "property": "Pockels effect", "method": {"name": "r²SCAN perturbation theory for χ⁽²⁾, the Raman tensors, the Born charges and the vibrations at Γ, in a clamped cell at 0 K and at low optical frequency", "program": "Our DFT code, with our own scripts for combining those by Veithen, Gonze and Ghosez's formula", "known_error": "In our tests on ten bulk crystals with gaps over 1.5 eV in r²SCAN, a main entry was typically 16% from the measured one and 0.6 to 1.3 times it, but three or four times off against films of AlN and GaN, and other entries were rougher."}, "notes": ["r is in Voigt's notation, with x, y and z along a, b and c. Symmetry gives the entries that aren't listed, and all change sign in the inverted crystal.", "Each largest value is over all polarisations of the light and directions of the field. The field's sense, which isn't given, is the one that makes r positive, and its parts' signs follow that.", "A field E changes the refractive index n by −n³rE/2.", "The tests that give the known error had no compound of Sm.", "The values leave out spin–orbit coupling.", "The remaining notes are on the crystal's structure and ground state.", "Sm is calculated as trivalent, with its 4f electrons held in the core, so their moment and levels are left out. Its PAW file is pslibrary's, regenerated with an added f projector that was set by agreement with VASP.", "Sm's empty 4f level may really lie below the conduction band, and narrow the gap.", "The gap in r²SCAN is usually too narrow, unless a real 4f level lies inside it.", "With spin–orbit coupling a gap in r²SCAN is usually too narrow, so it needn't be nearer the real one than the gap without.", "The ground state's values with spin–orbit coupling are our DFT code's without it, plus the changes that VASP finds in r²SCAN, since our DFT code can't add it with our PAW files that hold 4f electrons in the core."], "caution": "The crystal's structure or ground state is in some doubt; see the notes after the results.", "structure": {"cell": {"a": 7.666, "b": 10.71, "c": 7.57}, "sites": [["Sm", "4a", 0.0338, 0, 0], ["Sm", "8c", 0.2325, 0.2687, 0.7588], ["Ta", "4a", 0.5016, 0, 0], ["O", "4b", 0, 0.1294, 0.25], ["O", "4b", 0, 0.5619, 0.25], ["O", "4b", 0, 0.8624, 0.25], ["O", "8c", 0.1758, 0.3733, 0.0412], ["O", "8c", 0.2013, 0.3787, 0.477]], "relaxed_in": "r²SCAN", "starting_structure": "a measured one from the Crystallography Open Database"}, "values": {"largest_r_pm_per_V": 0.62, "largest_n3r_pm_per_V": 5.5, "largest_n3r_over_the_permittivity_along_the_field_pm_per_V": 0.24, "of_the_largest_r": {"light_polarised": "at θ = 45° from z and φ = 90° from x", "field": "along a", "electrons_part_pm_per_V": 0.04, "ions_part_pm_per_V": 0.58, "clamped_permittivity_along_the_field": 23.2, "vibrations_that_give_most": [{"frequency_cm-1": 319, "part_pm_per_V": -0.37, "kinetic_energy": "86% on O"}, {"frequency_cm-1": 159, "part_pm_per_V": 0.35, "kinetic_energy": "45% on Sm, 28% on Ta and 27% on O"}, {"frequency_cm-1": 339, "part_pm_per_V": 0.35, "kinetic_energy": "94% on O"}]}, "r_pm_per_V": {"r41": 0.62, "r63": -0.3, "r52": 0.09}, "electrons_parts_pm_per_V": {"r41": 0.04, "r63": 0.03, "r52": 0.04}, "ions_parts_pm_per_V": {"r41": 0.58, "r63": -0.33, "r52": 0.05}, "refractive_indices_for_light_polarised": {"along a": 2.083, "along b": 2.09, "along c": 2.051}}, "ground_state": {"method": "r²SCAN", "program": "our DFT code", "energy_above_hull_meV_per_atom": 0, "magnetic_order_without_4f_moments": "none"}, "notes_on_the_results": {"notes": ["The electrons' response keeps r²SCAN's own gap, which is about 4.1 eV on its k-mesh, though a mesh can miss the band edges. The cell is clamped, as above its acoustic resonances, so the part that a piezoelectric strain adds is left out.", "The product n³r is largest for about the same light and field as r.", "The ratio of n³r to the clamped permittivity along the field is largest for about the same light and field as r.", "The remaining notes are on the crystal's structure and ground state.", "The ground state's band edges weren't searched for again with spin–orbit coupling, so its gap with that may be too wide."]}, "run_times": {"this_property": ["Our DFT code, r²SCAN DFPT Raman tensors and χ⁽²⁾ with their ground state (22 atoms, 18 k-points, 144-point k-mesh for the field's response in a reduced basis): 19 min on 16 vCPUs (AMD EPYC).", "Our DFT code, r²SCAN DFPT Γ-point phonons, permittivity and Born charges with their ground state (22 atoms, 36 k-points, 144-point k-mesh for the field's response in a reduced basis): 12 min on 16 vCPUs (AMD EPYC).", "Together these used 8.3 vCPU-hours."]}}